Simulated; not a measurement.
{"formula": "MgCd2S3", "space_group": "Imm2", "property": "point defect", "of": {"defect": "interstitial H"}, "method": {"name": "DD-RSH-CAM supercell at one k-point, with the atoms held where r²SCAN left them after a search in PBEsol, and corrected for its size", "program": "VASP 6.6.1, with our DFT code for the band gap and the permittivities, and pydefect 0.10.1 for the correction", "known_error": "Hydrogen's levels were 0.13 eV from measured ones on average in eight semiconductors."}, "notes": ["Charges from +1 to −1 were calculated, in a supercell of 48 atoms whose images lie 10.1 Å apart. There, at one mean-value k-point, away from Γ, VASP relaxed twelve defect structures with PBEsol, and then, with r²SCAN, the best at each charge that the defect held. A relaxation stops, often at its first step in the second functional, once it is predicted to gain under 4 meV more in the first or 8 meV in the second, and that gain is counted. One that runs out of steps may have up to 50 meV left. The size correction (after Kumagai and Oba) uses a static permittivity of 7.9 to 8.0 by axis.", "Only its likeliest places were calculated, so a lower one may have been missed. Only the nearest neighbours are listed, so longer bonds may be left out.", "The remaining notes are on the crystal's structure and ground state.", "The gap in r²SCAN is typically 20 to 30% too narrow, by our tests."], "caution": "Some of these results are doubtful; see the notes after them.", "values": {"host_band_gap_eV": 3.51, "stable_charges": [1, -1], "transition_levels": [{"charges": "+1/-1", "above_valence_band_eV": 2.81, "below_conduction_band_eV": 0.69}]}, "structure": {"cell": {"a": 4.107, "b": 12.308, "c": 5.796}, "sites": [["Mg", "2a", 0, 0, 0], ["Cd", "4d", 0, 0.3347, 0.0031], ["S", "2b", 0, 0.5, 0.2676], ["S", "4d", 0, 0.162, 0.2444]], "relaxed_in": "r²SCAN", "starting_structure": "a calculated one from the Alexandria database"}, "ground_state": {"method": "r²SCAN", "program": "our DFT code", "energy_above_hull_meV_per_atom": 12, "magnetic_order": "none"}, "notes_on_the_results": {"notes": ["VASP then ran DD-RSH-CAM on three of the defect's structures and on the perfect cell, with the atoms held. Those are the states that were stable in r²SCAN or might become so, and the hybrid hasn't tested any other charge. The valence-band top is the perfect cell's highest level, moved by r²SCAN's step from its k-point to the true top, and the gap of 3.5 eV is DD-RSH-CAM's by our DFT code. DD-RSH-CAM's share of exact exchange falls from 100% at short range to 21% at long range, which is the inverse of the crystal's electronic permittivity, and is half way between at 0.4 Å.", "As the Fermi level rises through the gap, the defect's charge goes from +1 to −1. (+1/−1) lies 2.81 eV above the valence-band top and 0.69 eV below the conduction-band bottom. It takes more than one electron at once (negative U), and there the charge 0 lies 0.65 eV higher by a hydrogen-like estimate.", "Counting from the valence-band top, the study from r²SCAN's energies, in HSE06's gap of 2.8 eV, has (+1/−1) at 2.19 eV. That puts (+1/−1) 0.59 eV below HSE06's conduction-band bottom.", "At a charge of +1, it has 1 S at 1.33 Å. At a charge of −1, it has 2 Mg at 2.08 Å and 2 Cd at 2.27 to 2.35 Å.", "Another form of this crystal is 5 meV per atom lower, so this one may be unstable to a distortion that this supercell can't hold."]}, "run_times": {"this_property": ["Our DFT code, r²SCAN DFPT permittivity and Born charges with their ground state (6 atoms, 120 k-points, further k-points of its own for the field's response): 19 s on 16 vCPUs (AMD EPYC).", "Our DFT code, RPA@r²SCAN dielectric matrix at one q-point with its ground state (6 atoms, 9 k-points, 1,315 empty bands, 150 eV screening cutoff): 40 s on 16 vCPUs (AMD EPYC).", "Our DFT code, DD-RSH-CAM single point (6 atoms, 72 k-points): 22 s on 16 vCPUs (AMD EPYC).", "Our DFT code, r²SCAN single point (6 atoms, 64 k-points): 7 s on 4 vCPUs (AMD EPYC).", "Our DFT code, HSE06 single point (6 atoms, 72 k-points): 27 s on 16 vCPUs (AMD EPYC).", "Our DFT code, r²SCAN single point with band energies (6 atoms, 135 k-points, bands at 4 k-points): 7 s on 4 vCPUs (AMD EPYC).", "Our DFT code, r²SCAN DFPT Γ-point phonons, permittivity and Born charges with their ground state (6 atoms, 120 k-points, further k-points of its own for the field's response): 30 s on 16 vCPUs (AMD EPYC).", "pydefect, finite-size charge corrections, 14 runs: 2 to 3 s each on 4 vCPUs, summing to 33 s.", "Its runs, timed or not, include those on the perfect crystal, and the semilocal search for the defect's structures."]}}